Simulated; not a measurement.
{"formula": "Sr3Ge2P4", "space_group": "P2_1/c", "property": "electric field gradients and quadrupole couplings", "method": {"name": "r²SCAN+rVV10", "program": "dft", "known_error": "In our tests on 74 crystals, 83 quadrupole couplings of various elements lay typically 10% from the measured ones, and within 25% four times in five, though small ones can be far off."}, "notes": ["The gradients are for atoms at rest. Vzz is the tensor's principal value of largest size. A coupling is the size of eQVzz/h, for the isotope's tabulated quadrupole moment Q (Stone, IAEA, INDC(NDS)-0833, 2021). A site's number counts its element's sites in the structure's order.", "The remaining notes are on the crystal's structure and ground state.", "The gap in r²SCAN+rVV10 is typically 20 to 30% too narrow, by our tests."], "structure": {"cell": {"a": 7.447, "b": 18.101, "c": 7.25, "beta": 112.02}, "sites": [["Sr", "4e", 0.2163, 0.1845, 0.0108], ["Sr", "4e", 0.2566, 0.0645, 0.5118], ["Sr", "4e", 0.261, 0.5581, 0.5051], ["Ge", "4e", 0.212, 0.6274, 0.0263], ["Ge", "4e", 0.3138, 0.7411, 0.9088], ["P", "4e", 0.0105, 0.5604, 0.7577], ["P", "4e", 0.048, 0.6853, 0.2187], ["P", "4e", 0.4904, 0.5685, 0.2374], ["P", "4e", 0.4959, 0.7006, 0.718]], "relaxed_in": "r²SCAN+rVV10", "starting_structure": "a measured one from the Crystallography Open Database"}, "values": {"sites": {"Sr1": {"Vzz_1e21_V_per_m2": 6.59, "asymmetry": 0.19, "isotope": "87Sr", "quadrupole_coupling_size_MHz": 48.6, "highest_NQR_line_MHz": 8.08}, "Sr2": {"Vzz_1e21_V_per_m2": -5.0, "asymmetry": 0.18, "isotope": "87Sr", "quadrupole_coupling_size_MHz": 36.9, "highest_NQR_line_MHz": 6.13}, "Sr3": {"Vzz_1e21_V_per_m2": -4.92, "asymmetry": 0.31, "isotope": "87Sr", "quadrupole_coupling_size_MHz": 36.3, "highest_NQR_line_MHz": 6.0}, "Ge1": {"Vzz_1e21_V_per_m2": 5.62, "asymmetry": 0.2, "Vzz_axis": "at 74° to its shortest bond (to P)", "isotope": "73Ge", "quadrupole_coupling_size_MHz": 26.7, "highest_NQR_line_MHz": 4.43}, "Ge2": {"Vzz_1e21_V_per_m2": -5.3, "asymmetry": 0.15, "Vzz_axis": "at 59° to its shortest bond (to P)", "isotope": "73Ge", "quadrupole_coupling_size_MHz": 25.1, "highest_NQR_line_MHz": 4.18}, "P1": {"Vzz_1e21_V_per_m2": 9.29, "asymmetry": 0.03}, "P2": {"Vzz_1e21_V_per_m2": -8.98, "asymmetry": 0.43}, "P3": {"Vzz_1e21_V_per_m2": 9.01, "asymmetry": 0.17}, "P4": {"Vzz_1e21_V_per_m2": -9.55, "asymmetry": 0.55}}}, "ground_state": {"method": "r²SCAN+rVV10", "program": "dft", "energy_above_hull_meV_per_atom": 0, "magnetic_order": "none"}, "notes_on_the_results": {"notes": ["By Löwdin's projections, Ge1's p orbital along the axis of Vzz holds 0.79 electrons, and the two across it 0.84 each on average; Ge2's p orbital along the axis of Vzz holds 0.87 electrons, and the two across it 0.78 each on average. These counts move charge from anions to cations, so they compare only between sites with like neighbours, and to about 0.03 electron. In our tests an imbalance of under 0.2 electron followed the gradient poorly."]}, "run_times": {"this_property": ["r²SCAN+rVV10 single point with electric field gradients (36 atoms, 40 k-points): 24 s on 16 vCPUs (AMD EPYC).", "r²SCAN+rVV10 single point (36 atoms, 40 k-points): 37 s on 16 vCPUs (AMD EPYC).", "Together these used 16 vCPU-minutes."]}}